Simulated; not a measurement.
{"formula": "Pb2MnSnBr8", "space_group": "P2/m", "property": "refractive index and optical absorption", "method": {"name": "r²SCAN+U+rVV10 by independent particles, moved to HSE06's gap, without excitons, local fields, phonons or spin–orbit coupling", "program": "dft", "known_error": "We have no test on magnets, and in our tests on 54 other crystals with direct gaps over 1.2 eV, it missed the refractive index measured below the gap by 3% on average."}, "notes": ["In a magnet one shift for all transitions is crude, and those within an ion's own shell, which colour many such crystals, are missing. If p, d or f levels of Pb form a band edge, spin–orbit coupling mixes them, which can brighten a weak or forbidden transition, though not one that parity forbids, and can shrink the spread between polarisations.", "The onsets share the error of HSE06's gap. In our tests on 44 magnetic insulators of 3d metals, HSE06 missed the measured gap, mostly an edge of absorption, by 0.7 eV on average, and was usually too wide.", "The remaining notes are on the crystal's structure and ground state.", "In our tests on five chlorides and bromides, the gap in r²SCAN with a U was up to 1.5 eV too narrow.", "With spin–orbit coupling a gap in r²SCAN+U+rVV10 is usually too narrow, so it needn't be nearer the real one than the gap without.", "r²SCAN+U+rVV10 can choose the wrong magnetic order, or give one to a crystal that really has none."], "caution": "Some of these results are doubtful; see the notes after them.", "structure": {"cell": {"a": 6.593, "b": 8.618, "c": 6.978, "beta": 90.33}, "sites": [["Pb", "2i", 0, 0.2392, 0], ["Mn", "1g", 0.5, 0, 0.5], ["Sn", "1h", 0.5, 0.5, 0.5], ["Br", "2m", 0.2775, 0, 0.8265], ["Br", "2n", 0.2549, 0.5, 0.8504], ["Br", "4o", 0.2614, 0.2284, 0.3592]], "relaxed_in": "r²SCAN+U+rVV10 (U = 1.7 eV on Mn)", "starting_structure": "a calculated one from the Alexandria database"}, "values": {"refractive_index_at_long_wavelengths": 2.21, "electronic_permittivity": 4.9, "refractive_index_at_589_nm": 2.35, "refractive_index_at_589_nm_by_polarisation": {"at 45° from c": 2.31, "along b": 2.35, "at 44° from a": 2.38}, "birefringence_at_long_wavelengths": 0.05, "birefringence_at_589_nm": 0.068, "abbe_number": 12, "onset_of_direct_absorption_at_1_per_μm_eV": 3.38, "onset_above_band_gap_eV": 0.34, "onset_of_direct_absorption_at_10_per_μm_eV": 3.53, "direct_absorption_at_589_nm_per_μm": 0, "efficiency_of_an_ideal_solar_cell_0.5_μm_thick_by_direct_absorption_percent": 1.7}, "ground_state": {"method": "r²SCAN+U+rVV10", "program": "dft", "energy_above_hull_meV_per_atom": 56, "magnetic_order": "antiferromagnetic"}, "notes_on_the_results": {"notes": ["Every transition is moved up by 0.42 eV, which makes the least direct gap 3.14 eV, as in HSE06. The band gap in HSE06 is 3.04 eV, and without phonons nothing is absorbed between the two.", "The transition across r²SCAN+U+rVV10's least direct gap is forbidden or nearly so: its Kane energy 2|p|²/m is under 0.01 eV. The first transition at that point whose mean Kane energy is 1 eV or more lies 0.55 eV higher.", "Some polarisation reaches 1 per μm at 3.33 eV, and at 3.46 eV all of them do, a spread of 0.13 eV. The first polarisation lies along b and the last at 38° from a, 90° apart.", "Up to 10 eV, the mean ε₂, smoothed by 0.1 eV, has a peak of 8.8 at 5.5 eV.", "Sunlight (AM1.5G) offers 1.6 mA/cm² above the band gap of 3.04 eV, of which a film 500 nm thick on a mirror, with no reflection at its front, absorbs 0.7 by direct transitions. With only the radiative loss of a perfect absorber with that gap, a film's efficiency would be 1.7%.", "Spin–orbit coupling, which is left out, narrows the band gap by an estimated 0.41 eV, and may move the onsets by as much. The Abbe number would be lower, with the edge so near to blue light. A solar cell's efficiency could be far from this one."]}, "run_times": {"this_property": ["HSE06 single point with band energies (24 atoms, 12 k-points, bands at 5 k-points, spin-polarised): 93 s on 32 vCPUs (Intel Xeon).", "PBEsol+U single point (24 atoms, 5 k-points, spin-polarised): 16 s on 4 vCPUs (Intel Xeon).", "HSE06 single point (24 atoms, 12 k-points, spin-polarised): 47 s on 32 vCPUs (Intel Xeon).", "r²SCAN+U+rVV10 single point with independent-particle optics (24 atoms, 54 k-points, 259 bands, k·p interpolation between the k-points, spin-polarised): 3.8 min on 16 vCPUs (Intel Xeon).", "r²SCAN+U+rVV10 single point with independent-particle optics (24 atoms, 54 k-points, 1 k-point for the optics, 66 empty bands, spin-polarised): 37 s on 16 vCPUs (AMD EPYC).", "Together these used 2.4 vCPU-hours."]}}